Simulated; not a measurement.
{"formula": "LaGaSe3", "space_group": "C2/m", "property": "band gap under pressure", "method": {"name": "r²SCAN+rVV10, from cells of slightly less and more volume with the shape and atoms relaxed, at 0 K", "program": "dft", "known_error": "In our tests of r²SCAN on nine mostly stiff crystals without moments, the gap's dE/d ln V was on average 1.0 eV from the measured one and its dE/dP 7 meV per GPa, though a soft crystal's error per GPa can be many times that."}, "notes": ["The remaining notes are on the crystal's structure and ground state.", "The gap in r²SCAN+rVV10 is typically 20 to 30% too narrow, by our tests."], "values": {"gap_slope_with_pressure_meV_per_GPa": -30.7, "gap_slope_with_log_volume_eV": 1.62, "least_direct_gap_slope_with_log_volume_eV": 1.89, "hydrostatic_bulk_modulus_GPa": 52.7}, "structure": {"cell": {"a": 12.742, "b": 9.222, "c": 4.478, "beta": 90.58}, "sites": [["La", "4i", 0.2296, 0, 0.7603], ["Ga", "4g", 0, 0.3148, 0], ["Se", "4i", 0.3977, 0, 0.2577], ["Se", "8j", 0.1397, 0.1982, 0.2567]], "relaxed_in": "r²SCAN+rVV10", "starting_structure": "a calculated one from the Alexandria database"}, "ground_state": {"method": "r²SCAN+rVV10", "program": "dft", "energy_above_hull_meV_per_atom": 66, "band_gap_eV": 1.5, "magnetic_order": "none"}, "notes_on_the_results": {"notes": ["With 2% less and more volume (steps of 0.02 in ln V), and the shape and atoms relaxed, the pressure changes by +1.10 and −1.00 GPa, which is a bulk modulus of 52.7 GPa. Each 1% of volume changes a by 0.40%, b by 0.22% and c by 0.39%, and the angles too.", "The r²SCAN+rVV10 gap changes by −33 meV when squeezed and by +31 meV when stretched, so dE/d ln V is 1.62 eV and dE/dP is −30.7 meV per GPa.", "The least direct gap changes by −42 meV when squeezed and by +34 meV when stretched, so its dE/d ln V is 1.89 eV and its dE/dP is −35.8 meV per GPa.", "The remaining notes are on the crystal's structure and ground state.", "Another structure of this formula, one from Alexandria in space group P2_1/c, lies 66 meV per atom below the crystal."]}, "run_times": {"this_property": ["r²SCAN+rVV10 relaxation in a fixed cell, 9 runs (10 atoms, 144 k-points): from 9 s (3 steps) to 26 s (4 steps) on 16 vCPUs, summing to 2.5 min.", "r²SCAN+rVV10 single point with band energies, 3 runs (10 atoms, bands at 40 k-points): from 13 s (40 k-points) to 13 s (36 k-points) on 4 vCPUs (Intel Xeon), summing to 39 s.", "Together these used 43 vCPU-minutes."]}}